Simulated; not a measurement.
{"material": "amorphous SiO₂/largely crystalline HfO₂ with an oxide layer of 75% Be and 25% Ce", "family": "dipole layers between amorphous silica and largely crystalline hafnia", "design": {"dopant": "Be", "codopant": "Ce", "share": 25}, "added_cations_1e14_per_cm2": {"Be": 5.44, "Ce": 1.81}, "method": "Learned potentials made this structure. NEP89 quenched the two films, and PET-MAD relaxed them, and then, with every mass set to 25 u, melted the middle of the stack at 5000 K, held it at 3200 K for 4.5 ps, cooled it to 1400 K in 9 ps and then to 100 K, and relaxed it. r²SCAN at 500 eV (PAW, Γ point, dipole correction) then relaxed it for up to 12 steps, towards 0.12 eV/Å. Atoms tagged 0 stayed where the potentials put them, and those tagged 2 moved as one body. The undoped stacks' and crystalline oxides' values were calculated beforehand in the DFT code, with the same PAW files. A threshold shift is the vacuum step of a blank, which is the same stack with a layer of HfO₂, less this stack's.", "check_against_measurements": "This method missed its check: for six elements, differences between mean shifts were 0.32 V off, where 0.25 was allowed and predicting no change gives 0.44. That supports a large change's direction, and not its size. The other quantities are unchecked. No measured shift was compared for Be. No measured shift was compared for Ce.", "limits": "There is no silicon channel, gate metal or fixed charge, and the layer was put at the interface by hand. The potentials have no explicit long-range electrostatics. PET-MAD's energies favour large dipoles more than r²SCAN's do, so it probably exaggerates differences between layers. The slab's free faces can set its gap. The melt's height is fixed by an assumed volume for each oxide, which the added thickness mostly repeats.", "note": "This is one small glass. Its step scatters from glass to glass by 0.6 to 1.2 V, depending on the layer, so only the mean of many is a prediction. A state's shares are as the DFT code divides it among the atoms, and another division would give other shares.", "zero_of_the_shifts": "The blank only adds HfO₂ to HfO₂, which should shift nothing, yet its vacuum step lies 0.26 ± 0.05 V from that of the stack with no layer, for an unknown cause. So the zero of these shifts is unsure by about that much, and those from the blank were mostly more negative than the measured ones. This layer's mean shift is negative from the blank and positive from the stack with no layer, so the calculation doesn't show which way it moves a threshold.", "threshold_shift_of_all_cells_V": {"mean": -0.1, "standard_error": 0.067, "cells": 124, "mean_from_the_stack_with_no_layer": 0.153}, "r2SCAN": {"vacuum_step_hafnia_less_silica_eV": -1.373, "slab_gap_eV": 1.232, "highest_filled_state_shares": {"O": 0.94, "Si": 0.03, "Hf": 0.0, "Be": 0.01, "Ce": 0.01}, "lowest_empty_state_shares": {"O": 0.03, "Si": 0.0, "Hf": 0.0, "Be": 0.0, "Ce": 0.96}, "threshold_shift_V": -0.271, "largest_force_left_eV_per_angstrom": 0.046, "dopants": {"Be": {"effective_coordination_number": 3.35, "oxygen_bond_angstrom": 1.583, "share_of_its_oxygens_on_Si": 0.5, "share_of_its_oxygens_on_Hf": 0.36}, "Ce": {"effective_coordination_number": 4.73, "oxygen_bond_angstrom": 2.246, "share_of_its_oxygens_on_Si": 0.33, "share_of_its_oxygens_on_Hf": 0.75}}, "Si_O_Si_bridges": 42, "oxygens_on_one_Si": 12, "O_O_bonds": 0}, "structure_from_the_learned_potentials": {"cell_angstrom": [10.5, 10.5, 28.0], "elements": "O O O O O O Si Si Si O O O Si O Si Si Si Si O O O O O Si O O O Si O O Si O O O Si O O O Si O O Si O O O O O Si Si O Si O O O O O Si O O Si O Si O Si Si Si O O Si O O O O Hf Hf O Hf Hf O O Hf O O O Hf O O O O O O O Hf O Hf O O O O O Hf Hf O O O Hf Hf Hf O Hf O Hf O O O Hf O Hf O O O O O Hf O O O O O Hf O O Hf O Hf O O O Hf O O Hf Hf O Be O Be Be O Be O O O Be Ce O O O Ce O Be O", "tags": "110011000000110100011000011101011011011011000001000010111000010101010111122221121222212121222121212221222112111121121212212111122212111111112212111111111111111111", "positions_angstrom": [[1.659, 5.104, 12.47], [3.48, 5.851, 10.778], [2.245, 6.961, 5.915], [9.739, 0.756, 5.128], [0.17, 1.44, 10.738], [6.437, 9.956, 10.35], [4.377, 3.445, 6.696], [8.325, 4.834, 6.476], [2.793, 5.748, 6.843], [3.972, 4.904, 6.064], [1.731, 2.239, 8.766], [9.006, 8.667, 5.456], [4.148, 10.015, 13.889], [10.008, 7.655, 11.75], [6.05, 4.673, 8.704], [7.548, 0.15, 11.426], [5.438, 9.182, 6.532], [8.047, 7.608, 6.253], [8.058, 1.578, 6.899], [2.551, 2.245, 11.29], [4.612, 8.086, 10.272], [2.16, 9.079, 7.665], [0.265, 2.458, 6.705], [9.608, 6.411, 8.487], [4.755, 3.789, 8.256], [6.828, 3.957, 9.936], [0.416, 7.916, 14.164], [0.006, 10.375, 10.946], [3.973, 8.956, 5.857], [5.109, 2.693, 11.439], [6.451, 1.424, 6.777], [7.248, 3.762, 12.659], [3.843, 5.96, 13.503], [10.213, 9.863, 7.335], [8.644, 6.876, 11.39], [0.674, 3.969, 10.311], [1.187, 9.284, 5.258], [5.641, 6.123, 9.204], [3.988, 1.536, 11.384], [9.506, 5.06, 7.589], [9.124, 6.113, 10.017], [2.831, 6.174, 12.229], [5.422, 9.258, 8.176], [1.712, 4.614, 7.315], [3.032, 2.526, 6.582], [6.487, 8.022, 6.126], [5.645, 2.652, 6.064], [4.172, 6.706, 9.57], [9.346, 2.083, 6.039], [3.34, 6.514, 8.156], [2.411, 8.58, 6.13], [6.914, 4.845, 7.323], [7.215, 10.233, 12.934], [8.411, 7.38, 7.862], [0.686, 9.525, 9.759], [8.933, 10.038, 10.921], [1.294, 2.515, 10.286], [0.404, 7.352, 8.259], [8.251, 6.157, 5.54], [1.647, 2.975, 7.337], [6.047, 0.08, 5.973], [0.716, 8.271, 12.642], [5.942, 1.275, 8.31], [6.689, 3.094, 11.333], [10.173, 9.781, 5.714], [5.386, 0.048, 9.194], [8.738, 3.546, 5.555], [4.137, 0.592, 10.035], [0.667, 8.96, 8.279], [7.491, 1.699, 11.069], [0.695, 9.862, 12.32], [4.182, 0.613, 12.694], [7.158, 6.996, 17.864], [1.99, 4.478, 21.34], [8.987, 4.472, 21.346], [0.238, 0.336, 21.048], [0.243, 7.061, 22.441], [7.205, 8.741, 18.657], [5.23, 10.291, 15.103], [7.241, 5.587, 21.061], [7.388, 10.198, 14.947], [7.241, 0.338, 21.055], [5.492, 5.918, 22.872], [0.222, 3.058, 20.857], [3.739, 1.808, 22.441], [9.628, 6.358, 16.375], [1.988, 0.668, 22.858], [8.584, 2.087, 17.919], [5.487, 3.106, 22.825], [2.195, 9.616, 19.268], [1.998, 8.361, 22.804], [3.757, 8.31, 20.852], [0.234, 1.81, 22.44], [8.701, 4.436, 14.967], [3.748, 7.063, 22.44], [3.921, 5.85, 17.841], [8.994, 8.358, 22.818], [5.538, 4.502, 19.303], [1.994, 5.921, 22.864], [1.981, 3.108, 22.807], [5.493, 9.723, 21.336], [0.376, 9.627, 18.505], [8.99, 0.663, 22.866], [3.742, 0.338, 21.046], [5.498, 8.36, 22.816], [7.174, 3.367, 18.745], [8.41, 2.564, 15.953], [5.493, 4.472, 21.348], [5.382, 9.559, 18.956], [3.825, 3.836, 18.429], [1.922, 3.917, 19.111], [3.714, 5.68, 15.627], [5.484, 0.663, 22.863], [3.383, 0.567, 17.002], [0.016, 3.705, 16.801], [7.237, 1.809, 22.448], [8.989, 0.869, 15.086], [8.989, 9.722, 21.338], [0.444, 9.47, 16.479], [8.996, 5.916, 22.87], [3.747, 3.059, 20.859], [1.105, 5.113, 15.116], [3.745, 5.585, 21.056], [0.764, 7.492, 16.031], [7.385, 7.966, 14.883], [5.337, 2.27, 18.204], [2.67, 10.017, 14.52], [8.98, 3.106, 22.823], [7.235, 3.056, 20.862], [1.991, 9.727, 21.332], [8.986, 9.544, 19.19], [0.239, 5.584, 21.055], [5.337, 0.574, 17.138], [7.25, 4.257, 16.995], [0.054, 2.953, 18.654], [9.0, 4.202, 19.281], [1.126, 7.644, 18.116], [7.23, 7.681, 11.18], [1.739, 0.574, 15.92], [5.679, 5.932, 15.36], [0.237, 8.309, 20.855], [7.245, 7.063, 22.447], [7.584, 6.093, 16.186], [7.247, 8.307, 20.857], [10.074, 4.91, 15.819], [7.077, 9.82, 16.999], [0.428, 4.525, 11.641], [6.096, 8.372, 10.425], [1.458, 2.29, 15.171], [1.527, 3.632, 15.89], [0.688, 1.108, 18.028], [8.172, 6.076, 12.729], [2.145, 7.645, 12.196], [8.524, 4.521, 13.231], [3.252, 7.789, 18.544], [3.111, 3.91, 16.459], [6.66, 1.623, 15.846], [2.796, 7.365, 16.065], [6.114, 7.084, 13.337], [10.027, 4.287, 12.839], [0.727, 4.793, 13.651], [4.727, 8.601, 13.294]]}, "structure_after_r2SCAN": {"cell_angstrom": [10.5, 10.5, 28.0], "elements": "O O O O O O Si Si Si O O O Si O Si Si Si Si O O O O O Si O O O Si O O Si O O O Si O O O Si O O Si O O O O O Si Si O Si O O O O O Si O O Si O Si O Si Si Si O O Si O O O O Hf Hf O Hf Hf O O Hf O O O Hf O O O O O O O Hf O Hf O O O O O Hf Hf O O O Hf Hf Hf O Hf O Hf O O O Hf O Hf O O O O O Hf O O O O O Hf O O Hf O Hf O O O Hf O O Hf Hf O Be O Be Be O Be O O O Be Ce O O O Ce O Be O", "tags": "110011000000110100011000011101011011011011000001000010111000010101010111122221121222212121222121212221222112111121121212212111122212111111112212111111111111111111", "positions_angstrom": [[1.518, 5.164, 12.413], [3.415, 5.858, 10.772], [2.245, 6.961, 5.915], [9.739, 0.756, 5.128], [0.086, 1.47, 10.675], [6.335, 9.984, 10.345], [4.377, 3.445, 6.696], [8.325, 4.834, 6.476], [2.793, 5.748, 6.843], [3.972, 4.904, 6.064], [1.731, 2.239, 8.766], [9.006, 8.667, 5.456], [3.999, 10.067, 13.784], [9.877, 7.707, 11.72], [6.05, 4.673, 8.704], [7.475, 0.159, 11.38], [5.438, 9.182, 6.532], [8.047, 7.608, 6.253], [8.058, 1.578, 6.899], [2.466, 2.287, 11.276], [4.543, 8.088, 10.255], [2.16, 9.079, 7.665], [0.265, 2.458, 6.705], [9.608, 6.411, 8.487], [4.755, 3.789, 8.256], [6.846, 3.968, 9.925], [0.302, 7.953, 14.101], [-0.083, 10.409, 10.886], [3.973, 8.956, 5.857], [5.032, 2.748, 11.339], [6.451, 1.424, 6.777], [7.128, 3.771, 12.656], [3.688, 6.038, 13.469], [10.213, 9.863, 7.335], [8.544, 6.896, 11.344], [0.588, 3.988, 10.26], [1.187, 9.284, 5.258], [5.614, 6.107, 9.234], [3.911, 1.592, 11.308], [9.506, 5.06, 7.589], [9.091, 6.113, 10.009], [2.7, 6.225, 12.178], [5.422, 9.258, 8.176], [1.712, 4.614, 7.315], [3.032, 2.526, 6.582], [6.487, 8.022, 6.126], [5.645, 2.652, 6.064], [4.137, 6.696, 9.57], [9.346, 2.083, 6.039], [3.34, 6.514, 8.156], [2.411, 8.58, 6.13], [6.914, 4.845, 7.323], [7.146, 10.205, 12.877], [8.411, 7.38, 7.862], [0.66, 9.534, 9.757], [8.846, 10.068, 10.812], [1.223, 2.541, 10.255], [0.404, 7.352, 8.259], [8.251, 6.157, 5.54], [1.647, 2.975, 7.337], [6.047, 0.08, 5.973], [0.597, 8.323, 12.583], [5.942, 1.275, 8.31], [6.622, 3.11, 11.306], [10.173, 9.781, 5.714], [5.32, 0.07, 9.167], [8.738, 3.546, 5.555], [4.053, 0.634, 9.968], [0.667, 8.96, 8.279], [7.419, 1.713, 11.076], [0.546, 9.917, 12.294], [4.131, 0.681, 12.618], [6.984, 7.073, 17.78], [1.729, 4.588, 21.217], [8.726, 4.582, 21.224], [-0.023, 0.446, 20.926], [-0.018, 7.171, 22.319], [6.972, 8.811, 18.566], [5.058, 10.325, 15.015], [6.98, 5.697, 20.939], [7.231, 10.272, 14.889], [6.98, 0.448, 20.933], [5.231, 6.028, 22.75], [-0.039, 3.168, 20.735], [3.478, 1.918, 22.318], [9.455, 6.419, 16.321], [1.727, 0.778, 22.736], [8.348, 2.16, 17.827], [5.226, 3.216, 22.703], [1.96, 9.73, 19.148], [1.737, 8.471, 22.682], [3.496, 8.42, 20.73], [-0.027, 1.92, 22.318], [8.548, 4.522, 14.89], [3.487, 7.173, 22.318], [3.699, 5.958, 17.759], [8.732, 8.468, 22.696], [5.302, 4.588, 19.183], [1.733, 6.031, 22.742], [1.72, 3.218, 22.685], [5.232, 9.833, 21.214], [0.129, 9.73, 18.394], [8.728, 0.773, 22.743], [3.481, 0.448, 20.924], [5.237, 8.47, 22.693], [6.926, 3.446, 18.628], [8.214, 2.64, 15.861], [5.232, 4.582, 21.226], [5.123, 9.621, 18.829], [3.582, 3.913, 18.353], [1.666, 4.023, 19.001], [3.548, 5.758, 15.581], [5.223, 0.773, 22.741], [3.16, 0.529, 16.879], [-0.182, 3.768, 16.703], [6.976, 1.919, 22.326], [8.833, 0.93, 15.052], [8.728, 9.832, 21.216], [0.253, 9.505, 16.384], [8.735, 6.026, 22.747], [3.486, 3.169, 20.737], [0.933, 5.194, 15.058], [3.484, 5.695, 20.934], [0.602, 7.519, 15.96], [7.212, 8.013, 14.794], [5.078, 2.349, 18.062], [2.501, 10.094, 14.365], [8.719, 3.216, 22.701], [6.974, 3.166, 20.74], [1.73, 9.837, 21.21], [8.738, 9.641, 19.067], [-0.022, 5.694, 20.933], [5.114, 0.637, 17.017], [7.03, 4.322, 16.874], [-0.197, 3.037, 18.556], [8.745, 4.296, 19.155], [0.964, 7.718, 18.043], [7.148, 7.706, 11.104], [1.533, 0.609, 15.776], [5.502, 6.045, 15.291], [-0.024, 8.419, 20.733], [6.984, 7.173, 22.325], [7.412, 6.16, 16.114], [6.986, 8.417, 20.735], [9.892, 4.982, 15.743], [6.858, 9.884, 16.909], [0.304, 4.541, 11.584], [6.019, 8.403, 10.368], [1.286, 2.357, 15.096], [1.348, 3.692, 15.822], [0.446, 1.183, 17.916], [8.035, 6.102, 12.671], [2.013, 7.694, 12.101], [8.394, 4.566, 13.187], [3.047, 7.948, 18.422], [2.918, 3.981, 16.384], [6.474, 1.682, 15.724], [2.643, 7.466, 15.984], [5.969, 7.138, 13.255], [9.895, 4.312, 12.78], [0.584, 4.841, 13.591], [4.575, 8.655, 13.186]]}, "run_times": ["melt and quench of 2 cells with the learned potential PET-MAD, 64 runs (162 atoms): 1,854 to 4,591 s each on 4 vCPUs (AMD EPYC, Intel Xeon).", "r²SCAN relaxation, 128 runs (162 atoms): 320 to 6,192 s each on 16 vCPUs (AMD EPYC, Intel Xeon).", "HSE06 single point, 4 runs (162 atoms): 455 to 1,738 s each on 16 vCPUs (AMD EPYC, Intel Xeon)."]}